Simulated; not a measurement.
{"formula": "FePtO2", "space_group": "R-3m", "property": "magnetic moments under pressure", "method": {"name": "r²SCAN+U (U = 2.5 eV on Fe), from cells of slightly less and more volume with the shape and atoms relaxed, at 0 K", "program": "dft", "known_error": "In our tests of r²SCAN on three strongly magnetic metals, the net moment's fall with pressure was within 12% of the measured one in two of them, but three times too small in YFe₂, and in 29 crystals whose d ln m/d ln V was 1 or more, another meta-GGA found no magnetic order in half, and typically differed by a factor of two in the rest."}, "notes": ["The values leave out spin–orbit coupling.", "The remaining notes are on the crystal's structure and ground state.", "r²SCAN+U can choose the wrong magnetic order, or give one to a crystal that really has none."], "caution": "The crystal's structure or ground state is in some doubt; see the notes after the results.", "values": {"log_moment_slope_with_log_volume": 0.14, "hydrostatic_bulk_modulus_GPa": 186}, "structure": {"cell": {"a": 2.959, "c": 18.379}, "sites": [["Fe", "3a", 0, 0, 0], ["Pt", "3b", 0, 0, 0.5], ["O", "6c", 0, 0, 0.3907]], "relaxed_in": "r²SCAN+U (U = 2.5 eV on Fe)", "starting_structure": "a calculated one from the Open Quantum Materials Database"}, "ground_state": {"method": "r²SCAN+U", "program": "dft", "energy_above_hull_meV_per_atom": 72, "magnetic_order": "antiferromagnetic"}, "notes_on_the_results": {"notes": ["With 2% less and more volume (steps of 0.02 in ln V), and the shape and atoms relaxed, in the same magnetic order, the pressure changes by +3.89 and −3.55 GPa, which is a bulk modulus of 186 GPa. Each 1% of volume changes a by 0.45% and c by 0.10%.", "The integral of the spin density's size, which is 1.13 μB per atom, changes by −0.29% when squeezed and by +0.27% when stretched, so d ln m/d ln V is 0.14.", "The remaining notes are on the crystal's structure and ground state.", "In its magnetic order, a distortion strains the crystal by up to 0.3% and shifts atoms by up to 0.01 Å, which is averaged out in the structure that is given.", "The crystal comes out as a metal with its U, which suits insulators: a U favours moments, and an order of charges or orbitals that would open a gap can be missed."]}, "run_times": {"this_property": ["r²SCAN+U relaxation in a fixed cell, 7 runs (16 atoms, 480 k-points, spin-polarised): from 34 s (1 step) to 3.3 min (4 steps) on 16 vCPUs (Intel Xeon), summing to 12 min."]}}